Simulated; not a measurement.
{"formula": "Ba6Sb2PCl3", "space_group": "C2/m", "property": "electric field gradients and quadrupole couplings", "method": {"name": "r²SCAN+rVV10", "program": "dft", "known_error": "In our tests on 74 crystals, 83 quadrupole couplings of various elements lay typically 10% from the measured ones, and within 25% four times in five, though small ones can be far off."}, "notes": ["The gradients are for atoms at rest. Vzz is the tensor's principal value of largest size. A coupling is the size of eQVzz/h, for the isotope's tabulated quadrupole moment Q (Stone, IAEA, INDC(NDS)-0833, 2021). A site's number counts its element's sites in the structure's order.", "Spin–orbit coupling is left out, which can move the gradients at and beside Sb. In our tests it moved some heavy elements' by next to nothing, and Bi's in Bi₂Se₃ by over half.", "The remaining notes are on the crystal's structure and ground state.", "Without spin–orbit coupling, a narrow gap in r²SCAN+rVV10 of a compound of Sb, Te, Hg or Tl can be too wide as well as too narrow."], "structure": {"cell": {"a": 8.433, "b": 14.608, "c": 7.88, "beta": 110.92}, "sites": [["Ba", "4i", 0.2377, 0, 0.7639], ["Ba", "8j", 0.2393, 0.1585, 0.2423], ["Sb", "4g", 0, 0.3325, 0], ["P", "2a", 0, 0, 0], ["Cl", "2d", 0, 0.5, 0.5], ["Cl", "4h", 0, 0.1643, 0.5]], "relaxed_in": "r²SCAN+rVV10", "starting_structure": "a calculated one from the Alexandria database"}, "values": {"sites": {"Ba1": {"Vzz_1e21_V_per_m2": 6.88, "asymmetry": 0.18, "isotope": "137Ba", "quadrupole_coupling_size_MHz": 39.3, "highest_NQR_line_MHz": 19.7}, "Ba2": {"Vzz_1e21_V_per_m2": 5.9, "asymmetry": 0.25, "isotope": "137Ba", "quadrupole_coupling_size_MHz": 33.7, "highest_NQR_line_MHz": 17.0}, "Sb": {"Vzz_1e21_V_per_m2": 6.48, "asymmetry": 0.03, "isotope": "121Sb", "quadrupole_coupling_size_MHz": 85.1, "highest_NQR_line_MHz": 25.5}, "P": {"Vzz_1e21_V_per_m2": 1.39, "asymmetry": 0.16}, "Cl1": {"Vzz_1e21_V_per_m2": -2.33, "asymmetry": 0.55, "Vzz_axis": "at 59° to its shortest bond (to Ba)", "isotope": "35Cl", "quadrupole_coupling_size_MHz": 4.6, "highest_NQR_line_MHz": 2.41}, "Cl2": {"Vzz_1e21_V_per_m2": -2.33, "asymmetry": 0.26, "Vzz_axis": "at 52° to its shortest bond (to Ba)", "isotope": "35Cl", "quadrupole_coupling_size_MHz": 4.6, "highest_NQR_line_MHz": 2.32}}}, "ground_state": {"method": "r²SCAN+rVV10", "program": "dft", "energy_above_hull_meV_per_atom": 59, "magnetic_order": "none"}, "notes_on_the_results": {"notes": ["By Löwdin's projections, Cl1's p orbital along the axis of Vzz holds 1.84 electrons, and the two across it 1.82 each on average; Cl2's p orbital along the axis of Vzz holds 1.84 electrons, and the two across it 1.82 each on average. These counts move charge from anions to cations, so they compare only between sites with like neighbours, and to about 0.03 electron. In our tests an imbalance of under 0.2 electron followed the gradient poorly."]}, "run_times": {"this_property": ["r²SCAN+rVV10 single point with electric field gradients (12 atoms, 96 k-points): 19 s on 16 vCPUs (Intel Xeon).", "r²SCAN+rVV10 single point (12 atoms, 96 k-points): 20 s on 16 vCPUs (Intel Xeon).", "Together these used 10 vCPU-minutes."]}}